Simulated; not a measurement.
{"formula": "LaAuSb2", "space_group": "P4/nmm", "property": "sound speeds, the Debye temperature, and rough estimates of the thermal conductivity", "method": {"name": "Christoffel's equation for sound, starting from the crystal as relaxed in LAK", "program": "VASP 6.6.1", "run_in": "LAK", "by_quantity": ["Debye temperature, longitudinal speed of sound, transverse speed of sound: LAK, from the elastic constants"], "in_general": "The elastic constants, from strained cells in the ground state's own method, give the speeds and the Debye temperature. Cahill's model gives the conductivity of a glass, and Slack's formula a rough one for the crystal, with no scattering calculated and the anharmonicity guessed from Poisson's ratio. In our test on 51 measured crystals, with r²SCAN's elastic constants, Slack's was typically off by a factor of 2.6, either way. The ground state's own program gives the stresses. Our own scripts fit the elastic constants to them, and apply the published formulas."}, "caution": "Some of these results are doubtful; see the notes after them.", "values": {"longitudinal_sound_speed_of_a_polycrystal_in_km/s": 3.28, "shear_sound_speed_of_a_polycrystal_in_km/s": 1.7, "Debye_mean_of_the_sound_speeds_in_km/s": 1.88, "highest_sound_speed_in_any_direction_in_km/s": 3.54, "lowest_sound_speed_in_any_direction_in_km/s": 1.5, "acoustic_impedance_of_a_polycrystal_in_MRayl": 28.2, "Debye_temperature_from_the_elastic_constants_in_K": 185, "least_lattice_thermal_conductivity_at_300_K_by_Cahill's_model_in_W/(m_K)": 0.39, "lattice_thermal_conductivity_at_300_K_by_Slack's_formula_in_W/(m_K)": null}, "structure": {"origin_choice": 2, "cell": {"a": 4.538, "c": 10.897}, "sites": [["La", "2c", 0.25, 0.25, 0.2563], ["Au", "2a", 0.75, 0.25, 0], ["Sb", "2b", 0.75, 0.25, 0.5], ["Sb", "2c", 0.25, 0.25, 0.8319]], "relaxed_in": "LAK", "starting_structure": "a measured one from the Crystallography Open Database"}, "notes_on_the_results": {"notes": ["Sound, from the elastic constants by VASP's LAK: in a polycrystal 3.28 km/s lengthwise and 1.70 in shear, from a bulk modulus of 59.5 GPa, a shear modulus of 24.7 GPa and a density of 8.58 g/cm³. Its acoustic impedance is 28.2 MRayl.", "The three waves' speeds in km/s are 3.48, 2.04 and 1.50 along a; 3.04, 1.50 and 1.50 along c. Over all directions they range from 1.50 to 3.54.", "Debye temperature: 185 K, from a mean speed of 1.88 km/s, which is over the single crystal's directions and weights the slowest waves most.", "Cahill's model gives 0.39 W/(m K) at 300 K for the conductivity that its lattice would have as a glass, which is roughly the least that it could have.", "In LAK it is a metal, whose electrons carry and scatter heat, so Slack's estimate is left out.", "A strain moves atoms by up to 0.15 Å, so a constant may depend on the strain's size."]}, "run_times": {"this_calculation": ["The learned potential PET-OMat, finite-difference Hessian to precondition DFT's relaxation, 5 runs (8 atoms): 8 to 11 s each on 4 vCPUs (Intel Xeon), summing to 49 s.", "VASP, LAK relaxation in a fixed cell for the elastic constants, 5 runs (8 atoms, 1,575 k-points): from 21 min (3 steps) to 3.9 h (10 steps) on 32 vCPUs, summing to 8.9 h.", "VASP, LAK single point for the elastic constants (8 atoms, 1,575 k-points): 28 min on 16 vCPUs (AMD EPYC).", "Together these used 293 vCPU-hours."]}}